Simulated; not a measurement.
{"formula": "LiPd(IO3)4", "space_group": "P-1", "property": "electric field gradients and quadrupole couplings", "method": {"name": "r²SCAN+rVV10", "program": "dft", "known_error": "In our tests on 74 crystals, none a known magnet or with a U, 83 quadrupole couplings lay typically 10% from the measured ones, but small ones can be far off, and in four salts with nearly degenerate d orbitals Fe's Mössbauer splittings were mostly 1.6 to 3 times too large."}, "notes": ["The gradients are for atoms at rest. Vzz is the tensor's principal value of largest size. A coupling is the size of eQVzz/h, for the isotope's tabulated quadrupole moment Q (Stone, IAEA, INDC(NDS)-0833, 2021). A site's number counts its element's sites in the structure's order.", "Spin–orbit coupling is left out, which can move the gradients at and beside I. In our tests it moved some heavy elements' by next to nothing, and Bi's in Bi₂Se₃ by over half.", "The gradients are those of the magnetic state, whose order, uneven filling of the orbitals or slight distortion can give a site a gradient or an asymmetry that the structure's symmetry forbids. Where it makes a site's atoms differ, the largest is given. An NQR line leaves out the hyperfine field of that order, which would split it.", "The remaining notes are on the crystal's structure and ground state.", "Without a U, the gap in r²SCAN+rVV10 of a compound with moments on an open d shell can be several times too narrow.", "r²SCAN+rVV10 can choose the wrong magnetic order, or give one to a crystal that really has none."], "caution": "Some of these results are doubtful; see the notes after them.", "structure": {"cell": {"a": 4.873, "b": 6.223, "c": 8.301, "alpha": 89.89, "beta": 89.63, "gamma": 90.73}, "sites": [["Li", "1a", 0, 0, 0], ["Pd", "1c", 0, 0.5, 0], ["I", "2i", 0.0207, 0.7513, 0.6562], ["I", "2i", 0.477, 0.7571, 0.2628], ["O", "2i", 0.1477, 0.7483, 0.8693], ["O", "2i", 0.2412, -0.0215, 0.5979], ["O", "2i", 0.2461, 0.5426, 0.5849], ["O", "2i", 0.2682, 0.2447, 0.8969], ["O", "2i", 0.2599, 0.5244, 0.1877], ["O", "2i", 0.263, 0.969, 0.1885]], "relaxed_in": "r²SCAN+rVV10", "starting_structure": "a guess, made by putting other elements into another crystal's structure, and relaxing or resizing it with learned potentials"}, "values": {"sites": {"Li": {"Vzz_1e21_V_per_m2": 0.067, "asymmetry": 0.48, "isotope": "7Li", "quadrupole_coupling_size_MHz": 0.065, "highest_NQR_line_MHz": 0.034}, "Pd": {"Vzz_1e21_V_per_m2": null}, "I1": {"Vzz_1e21_V_per_m2": -53.9, "asymmetry": 0.1, "Vzz_axis": "at 55° to its shortest bond (to O)", "isotope": "127I", "quadrupole_coupling_size_MHz": 897, "highest_NQR_line_MHz": 268}, "I2": {"Vzz_1e21_V_per_m2": -55.3, "asymmetry": 0.44, "Vzz_axis": "at 56° to its shortest bond (to O)", "isotope": "127I", "quadrupole_coupling_size_MHz": 920, "highest_NQR_line_MHz": 266}, "O1": {"Vzz_1e21_V_per_m2": 14.2, "asymmetry": 0.96, "isotope": "17O", "quadrupole_coupling_size_MHz": 8.76, "highest_NQR_line_MHz": 2.33}, "O2": {"Vzz_1e21_V_per_m2": 14.6, "asymmetry": 0.35, "isotope": "17O", "quadrupole_coupling_size_MHz": 9.04, "highest_NQR_line_MHz": 2.65}, "O3": {"Vzz_1e21_V_per_m2": 13.9, "asymmetry": 0.32, "isotope": "17O", "quadrupole_coupling_size_MHz": 8.59, "highest_NQR_line_MHz": 2.53}, "O4": {"Vzz_1e21_V_per_m2": 15.8, "asymmetry": 0.38, "isotope": "17O", "quadrupole_coupling_size_MHz": 9.77, "highest_NQR_line_MHz": 2.85}, "O5": {"Vzz_1e21_V_per_m2": 13.5, "asymmetry": 0.68, "isotope": "17O", "quadrupole_coupling_size_MHz": 8.38, "highest_NQR_line_MHz": 2.34}, "O6": {"Vzz_1e21_V_per_m2": 14.2, "asymmetry": 0.15, "isotope": "17O", "quadrupole_coupling_size_MHz": 8.76, "highest_NQR_line_MHz": 2.62}}}, "ground_state": {"method": "r²SCAN+rVV10", "program": "dft", "energy_above_hull_meV_per_atom": 2, "magnetic_order": "antiferromagnetic"}, "notes_on_the_results": {"notes": ["In 10²¹ V/m², Vzz comes out as −10.3 (asymmetry 0.36) at Pd. That isn't given as a value, since it's what is left of large parts that cancel, on which our codes have disagreed.", "By Löwdin's projections, I1's p orbital along the axis of Vzz holds 1.14 electrons, and the two across it 0.85 each on average; I2's p orbital along the axis of Vzz holds 1.13 electrons, and the two across it 0.84 each on average. These counts move charge from anions to cations, so they compare only between sites with like neighbours, and to about 0.03 electron. In our tests such counts followed large changes of a gradient, but not always those of about 10%.", "Where the asymmetry is near 1, Vzz's sign and axis say little.", "The remaining notes are on the crystal's structure and ground state.", "The crystal's relaxation moved far from the starting structure."]}, "run_times": {"this_property": ["r²SCAN+rVV10 single point with electric field gradients (36 atoms, 84 k-points, spin-polarised): 42 s on 16 vCPUs (AMD EPYC).", "r²SCAN+rVV10 single point (36 atoms, 84 k-points, spin-polarised): 73 s on 16 vCPUs (AMD EPYC).", "Together these used 31 vCPU-minutes."]}}